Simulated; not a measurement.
{"formula": "RbVOF3", "space_group": "Pbam", "property": "orbital make-up of the electronic states", "method": {"name": "r²SCAN+U (U = 1 eV on V), with Löwdin's projections of the states", "program": "our DFT code", "known_error": "In our tests on eleven compounds of Cr to Ni, VASP's U, which acts on other orbitals than our DFT code's, gave the d states 1 to 9 points more of the valence edge, in one made the lowest empty state another band's, and moved the d states' centre up by up to 0.4 eV and the anion's p down by up to 0.6 in the five where those were compared, while another choice of orbitals often changes a share by 10 to 60% of itself."}, "notes": ["Our DFT code projects the states on free atoms' orbitals, made orthogonal by Löwdin's method, and our own script averages over energy, so counts and shares are approximate.", "A shell's centre is the mean energy of the middle 80% of its filled states, over all its element's atoms, and its marks are the means around their 10% and 90% points. Its count includes its share of the bonds, so a formally empty shell has one too.", "What a shell has below the lowest energy that is counted, as in the 2s bands of N, O and F, is left out, so its count can be short.", "Energies are from the valence-band top, and states are counted down to −12 eV, or −17 for Rb 4p. A shell may have gaps between its marks, so its centre is a mean and needn't be a level. Weight in a distant band can pull a mark far out, and the centre too.", "The U lowers the filled states of the shell that it acts on and raises the empty ones, so these figures depend on its size.", "The shares of the highest filled and the lowest empty state are means over any states that are degenerate with them. Those within 0.3 eV can differ, since a flatter band nearby can outweigh that state.", "The rest of the states lies in shells that aren't named, such as most elements' outer s, or in no orbital, as between the atoms. Most metals' empty p shells aren't projected on, so their neighbours' counts and shares take in part of that weight.", "These states are calculated without spin–orbit coupling, which would split Rb 4p.", "The remaining notes are on the crystal's structure and ground state.", "In our tests on five chlorides and bromides, the gap in r²SCAN with a U was up to 1.5 eV too narrow. We have tested no fluoride, whose gap may be several eV too narrow.", "r²SCAN+U can choose the wrong magnetic order, or give one to a crystal that really has none.", "A U can give moments to a compound with one d electron that really has none, as it does the metal SrVO₃, and VO₂, whose ions really pair."], "caution": "The crystal's structure or ground state is in some doubt; see the notes after the results.", "values": {"filled_shells": {"Rb 4p": {"electrons_per_atom": 6.0, "centre_eV": -9.43, "lower_mark_eV": -9.6, "upper_mark_eV": -9.2}, "V 3d": {"electrons_per_atom": 2.9, "centre_eV": -3.24, "lower_mark_eV": -5.9, "upper_mark_eV": 0.0}, "O 2p": {"electrons_per_atom": 4.6, "centre_eV": -3.06, "lower_mark_eV": -4.4, "upper_mark_eV": -2.4}, "F 2p": {"electrons_per_atom": 5.7, "centre_eV": -4.46, "lower_mark_eV": -6.1, "upper_mark_eV": -3.1}}, "shares_within_0.3_eV_of_the_valence_band_top_percent": {"V 3d": 80, "F 2p": 18, "the rest": 2}, "shares_within_0.3_eV_of_the_conduction_band_bottom_percent": {"V 3d": 70, "O 2p": 23, "F 2p": 3, "the rest": 4}, "shares_of_the_highest_filled_state_percent": {"V 3d": 79, "F 2p": 19, "the rest": 2}, "shares_of_the_lowest_empty_state_percent": {"V 3d": 71, "O 2p": 22, "F 2p": 2, "the rest": 4}}, "structure": {"cell": {"a": 8.601, "b": 11.533, "c": 3.88}, "sites": [["Rb", "4g", 0.0101, 0.2191, 0], ["V", "4h", 0.1928, 0.4827, 0.5], ["O", "4h", 0.1564, 0.0637, 0.5], ["F", "4g", 0.1656, 0.4658, 0], ["F", "4h", 0.0322, 0.6035, 0.5], ["F", "4h", 0.234, 0.8291, 0.5]], "relaxed_in": "r²SCAN+U (U = 1 eV on V)", "starting_structure": "a measured one from the Crystallography Open Database"}, "ground_state": {"method": "r²SCAN+U", "program": "our DFT code", "energy_above_hull_meV_per_atom": 2, "magnetic_order": "antiferromagnetic"}, "notes_on_the_results": {"notes": ["The highest energy at which Rb 4p holds most of the states is −9.15 eV, and the next band begins 2.25 eV above that.", "The remaining notes are on the crystal's structure and ground state.", "The electrons with a U may settle in several states, and this is the lowest that a search found in this cell."]}, "run_times": {"this_property": ["Our DFT code, r²SCAN+U single point with density of states (48 atoms, 4×4×4 k-mesh, 8×8×8 k-mesh for the density of states, spin-polarised): 8.8 min on 16 vCPUs (AMD EPYC)."]}}